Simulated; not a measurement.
{"formula": "CsK2AlAs2", "space_group": "Ibam", "property": "Bader charges", "method": {"name": "r²SCAN+rVV10, with Bader's analysis of the density", "program": "our DFT code", "known_error": "In our tests on over 100 crystals, our DFT code's and VASP's mean charges of an element differed by 0.01 e in the median, and by about 0.3 e at most, in perchlorates, where our DFT code's match a calculation with all the electrons."}, "notes": ["A Bader charge is not an oxidation state: in a salt it's usually smaller, and in an alloy it also counts how the atoms share the space.", "Our own script averages the atoms' charges, and gives any maximum of the density on a bond between two like atoms of a non-metal or metalloid to those atoms."], "caution": "The crystal's structure or ground state is in some doubt; see the notes after the results.", "structure": {"cell": {"a": 8.656, "b": 13.596, "c": 6.793}, "sites": [["Cs", "4a", 0, 0, 0.25], ["K", "8j", 0.1846, 0.3179, 0], ["Al", "4b", 0.5, 0, 0.25], ["As", "8j", 0.1635, 0.5926, 0]], "relaxed_in": "r²SCAN+rVV10", "starting_structure": "a calculated one from the Alexandria database"}, "values": {"mean_charges_e": {"Cs": 0.66, "K": 0.75, "Al": 1.89, "As": -2.02}, "mean_basin_volumes_Å3": {"Cs": 40.3, "K": 25.2, "Al": 8.6, "As": 50.0}}, "ground_state": {"method": "r²SCAN+rVV10", "program": "our DFT code", "energy_above_hull_meV_per_atom": 52, "magnetic_order": "none"}, "notes_on_the_results": {"notes": ["The remaining notes are on the crystal's structure and ground state.", "At its size, the gap in r²SCAN+rVV10 is typically 20 to 40% too narrow, by our tests, and can be under half the real one."]}, "run_times": {"this_property": ["Our DFT code, r²SCAN+rVV10 single point with Bader charges (12 atoms, 120 k-points): 59 s on 4 vCPUs (Intel Xeon)."]}}